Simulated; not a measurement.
{"formula": "RhPd2PtSn2", "space_group": "Pmc2_1", "property": "plasma frequency and Fermi velocity", "method": {"name": "r²SCAN", "program": "The DFT code and BoltzTraP2 26.3.1", "known_error": "In our tests on 28 metals, its plasma frequencies missed the measured ones by 13% in the median and were mostly too high, most of all in the magnets Fe and FeSn, at 1.7 and 2.6 times the measured."}, "notes": ["BoltzTraP2 interpolated the bands from 1176 irreducible k-points. The sums over the Fermi surface are at 300 K, without spin–orbit coupling. The plasma frequency is Drude's, unscreened. All electrons are taken to have one mean free path λ, which isn't calculated. Correlations that make electrons heavier are left out."], "values": {"plasma_frequency_eV": 2.97, "rms_fermi_velocity_1e5_m_per_s": 4.97, "resistivity_times_mean_free_path_1e-16_ohm_m2": 29.6, "lowest_plasma_frequency_eV": 2.36, "highest_plasma_frequency_eV": 3.74, "resistivity_times_mean_free_path_along_best_axis_1e-16_ohm_m2": 19.0, "resistivity_times_mean_free_path_along_worst_axis_1e-16_ohm_m2": 42.3}, "structure": {"cell": {"a": 4.203, "b": 8.221, "c": 5.779}, "sites": [["Rh", "2a", 0, 0.0437, 0], ["Pd", "2a", 0, 0.3164, 0.3943], ["Pd", "2b", 0.5, 0.4608, 0.1172], ["Pt", "2b", 0.5, 0.1833, 0.7086], ["Sn", "2a", 0, 0.3553, 0.8588], ["Sn", "2b", 0.5, 0.137, 0.2523]], "relaxed_in": "r²SCAN", "starting_structure": "a calculated one from the Alexandria database"}, "ground_state": {"method": "r²SCAN", "program": "dft", "energy_above_hull_meV_per_atom": 17, "magnetic_order": "none"}, "notes_on_the_results": {"notes": ["The plasma frequency is 3.74 eV along a, 2.61 along c and 2.36 along b, with a root mean square of 2.97. On their own k-mesh, these sums have 0.23 states per eV and atom at the Fermi level.", "The resistivity times λ is 19.0 × 10⁻¹⁶ Ω m² along a, 39.8 along c and 42.3 along b, with a harmonic mean of 29.6."]}, "run_times": {"this_property": ["r²SCAN single point with band energies, 8 runs (12 atoms, 240 k-points): from 17 s (bands at 80 k-points) to 55 s (bands at 462 k-points) on 16 vCPUs (AMD EPYC), summing to 5.1 min.", "BoltzTraP2, band interpolation and Boltzmann transport, 4 runs (12 atoms, 6 bands): from 4 s (80 irreducible k-points) to 9 s (1,176 irreducible k-points) on 4 vCPUs (AMD EPYC), summing to 22 s.", "Together these used 83 vCPU-minutes."]}}